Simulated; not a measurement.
{"formula": "LiMnPu2O8", "space_group": "Cmmm", "property": "relaxed structure and formation energy", "method": {"name": "r²SCAN", "program": "dft", "known_error": "On compounds of Pa to Cm in our tests, with or without rVV10, it missed over 50 measured formation enthalpies by 0.07 to 0.08 eV per atom and 147 volumes by 2.2% on average."}, "notes": ["A learned potential took the relaxation's first steps, and DFT finished it. No distortion of lower symmetry was looked for, except any that an order of spins or orbitals brings, so the crystal may be unstable against one.", "In our tests the cohesive energies of 22 transition metals missed by 0.4 eV per atom on average, and a compound carries its elements' errors in proportion.", "In our tests the cohesive energies of Th to Cm missed by up to 1 eV per atom.", "The density takes Pu's mass number as 244.", "A label such as O1 counts that element's sites, in the structure's order.", "A partly filled 5f shell has several states in r²SCAN, and a calculation can end in one that is up to 0.1 eV per atom above the lowest, with another gap and another ranking of the magnetic orders.", "The moments on plutonium are the spins alone, without the orbital moment, which opposes the spin and is usually as large or larger. The real moments on plutonium, and their order, may be quite different, or they may vanish.", "Plutonium has no stable isotope, so this crystal is radioactive.", "r²SCAN can choose the wrong magnetic order, or give one to a crystal that really has none."], "caution": "Some of these results are doubtful; see the notes after them.", "values": {"formation_energy_eV_per_atom": -2.461, "cohesive_energy_eV_per_atom": 5.29, "band_gap_eV": 0.34, "gap_is_direct": false, "least_direct_gap_eV": 0.43, "density_g_per_cm3": 7.87, "volume_Å3_per_atom": 11.92, "magnetic_order": "ferromagnetic", "kind_of_order_is_decided_in_this_method": true, "net_moment_μB_per_formula_unit": 8.0, "dimensions_of_bonding": 3, "is_polar": false, "nearest_neighbours_Å": {"Mn–O": 1.85, "Pu–O": 1.91, "Li–O": 1.96}, "neighbours": {"Li": "6 O (2 at 1.96 and 4 at 2.25 Å, the nearest two 180° apart) [LiO₆ octahedron, uneven bonds, angles 71 to 109°]", "Mn": "6 O (2 at 1.85 and 4 at 2.09 Å, the nearest two 180° apart) [MnO₆ octahedron, uneven bonds, angles 78 to 102°]", "Pu": "6 O (2 at 1.91, 2 at 2.11 and 2 at 2.22 Å) [PuO₆ octahedron, uneven bonds, angles 73 to 106°]", "O1": "1 Li at 1.96 Å and 2 Pu at 2.11 Å", "O2": "1 Mn at 1.85 Å and 2 Pu at 2.22 Å", "O3": "1 Pu at 1.91 Å, 1 Mn at 2.09 Å and 1 Li at 2.25 Å"}, "shortest_distances_of_other_pairs_Å": {"Pu–Pu": 3.41, "Li–Mn": 3.45, "Li–Pu": 3.64, "Mn–Pu": 3.66}}, "structure": {"cell": {"a": 6.444, "b": 6.425, "c": 6.907}, "sites": [["Li", "2a", 0, 0, 0], ["Mn", "2d", 0, 0, 0.5], ["Pu", "4l", 0, 0.5, 0.2466], ["O", "4i", 0, 0.3056, 0], ["O", "4j", 0, 0.2884, 0.5], ["O", "8o", 0.2041, 0, 0.2646]], "relaxed_in": "r²SCAN", "before_relaxation": {"source": "a calculated one from the Alexandria database", "space_group": "Cmmm", "cell": {"a": 6.606, "b": 6.741, "c": 6.878}, "sites": [["Li", "2a", 0, 0, 0], ["Mn", "2d", 0, 0, 0.5], ["Pu", "4l", 0, 0.5, 0.2478], ["O", "4i", 0, 0.3131, 0], ["O", "4j", 0, 0.3056, 0.5], ["O", "8o", 0.212, 0, 0.2539]]}}, "notes_on_the_results": {"notes": ["Through its 6 O, Li shares edges with 2 Mn, and corners with 8 Pu. Through its 6 O, Mn shares edges with 2 Li, and corners with 8 Pu. Through its 6 O, Pu shares edges with 2 Pu, and corners with 4 Li and 4 Mn.", "The formation energy is relative to bcc Li, antiferromagnetic δ-Mn (lower in r²SCAN than its usual form), distorted δ-Pu (not its usual form, antiferromagnetic in r²SCAN, unlike the real metal) and O₂ molecules.", "No energy above the hull was calculated in this method.", "An order of the f orbitals strains the crystal by up to 0.7% and shifts atoms by up to 0.07 Å, which is averaged out in the structure that is given.", "The band gap is indirect, from a point near k = (0.5, 0.5, 0.44) to a point near k = (1, 0, 0.21). Both edges of the gap belong to the majority spin. The least direct gap within one spin lies at a point near k = (1, 0, 0.29). r²SCAN puts the filled 5f levels of plutonium too high and the empty ones too low, so the real gap may be much wider than r²SCAN's, as it was by 1.5 to 2 eV in our tests of three dioxides. Here k is in the reciprocal axes of the conventional cell.", "The d and f electrons can settle in several states here, and a plain start needn't reach the lowest. So after a first relaxation and search of the magnetic orders, the DFT code searched for it, on coarse settings and with no symmetry imposed. The r²SCAN structure and order were then found again, starting from that search's orbitals, which may have less symmetry than the structure that is given. A lower state may still exist, as in a larger cell. Each search of the orbitals was also tried with a negligible U, of 10⁻⁶ eV, which can change where it ends. The crystal isn't compared with competing phases, since their orbitals weren't searched in that way. The ground state wasn't run with spin–orbit coupling, since such a run can't be started from chosen orbitals here."]}, "run_times": {"relaxation_and_ground_state": ["The learned potential PET-OMat, first guess at the structure, which DFT may not use (12 atoms): 7 s on 4 vCPUs (AMD EPYC).", "r²SCAN single point, 32 runs (spin-polarised): from 31 s (12 atoms, 72 k-points) to 6.7 min (24 atoms, 72 k-points, light settings) on 4 vCPUs (Intel Xeon), summing to 65 min.", "r²SCAN single point, 30 runs (spin-polarised): from 6 s (24 atoms, 96 k-points, light settings) to 3.7 min (48 atoms, 160 k-points) on 16 vCPUs, summing to 26 min.", "r²SCAN single point (12 atoms, 144 k-points, spin-polarised): 62 s on 8 vCPUs (Intel Xeon).", "r²SCAN relaxation, 8 runs (spin-polarised): from 1.9 min (24 atoms, 128 k-points, 5 steps) to 11 min (48 atoms, 36 k-points, 13 steps) on 16 vCPUs (Intel Xeon), summing to 34 min.", "r²SCAN relaxation, 3 runs (spin-polarised): from 5.5 min (12 atoms, 256 k-points, 2 steps) to 15 min (12 atoms, 150 k-points, 13 steps) on 4 vCPUs (Intel Xeon), summing to 34 min.", "r²SCAN search for the lowest filling of the orbitals, 2 runs (12 atoms, 32 k-points, spin-polarised, light settings): 28 s to 2.2 min each on 8 vCPUs (Intel Xeon).", "r²SCAN search for the lowest filling of the orbitals, 4 runs (spin-polarised, light settings): from 48 s (12 atoms, 24 k-points) to 4.1 min (24 atoms, 12 k-points) on 4 vCPUs (Intel Xeon), summing to 10 min.", "r²SCAN single point with band energies, 3 runs (12 atoms, 256 k-points, spin-polarised): from 1.9 min (bands at 246 k-points) to 3.1 min (bands at 21 k-points) on 4 vCPUs (Intel Xeon), summing to 7.8 min.", "Together these used 24 vCPU-hours."]}}